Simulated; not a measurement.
{"material": "amorphous Lu₀.₇Ga₀.₃O₁.₀₉N₀.₂₇ on Si", "family": "amorphous insulators on silicon, germanium and other cubic channels", "design": {"channel": "Si", "host": "Lu", "guest": "Ga", "share": 0.3, "nitrogen": 0.2}, "what": "one cell of amorphous Lu₀.₇Ga₀.₃O₁.₀₉N₀.₂₇", "formula": "Ga14Lu33N13O51", "method": "Quenched from the melt with the learned potential PET-MAD, which also gave the vibrations, and relaxed with its cell in r²SCAN (our DFT code). The gap with vibrations is from one snapshot, so its difference from the gap at rest is noisy. A gap is at Γ. It passes over one filled level for every 20 anions, and up to as many empty ones that are spread over fewer than ten atoms. The optical permittivity is from r²SCAN in VASP.", "check_against_measurements": {"summary": "This method failed its check, against internal photoemission from one group on 12 channels and photoemission from seven groups on silicon. Between channels, a change in the insulator's conduction edge over the channel's valence edge was 0.68 eV off (root mean square), where 0.5 was allowed and predicting no change gives 0.70. A change of insulator was 0.69 eV off for electrons, against 0.64, and 0.87 for holes, against 0.92. Without silica, both were about twice as far off as predicting no change. Against internal photoemission, the conduction edges of insulators other than silica lay 0.5 eV too low on silicon, on average, and 0.5 eV too high on germanium. Barriers for holes were 0.7 eV too high on average, and Al₂O₃'s and HfO₂'s on silicon 0.9 to 2.3 eV too high. Nine of the alloy channels weren't compared, SiGe among them. The channel's gap, which the barrier for electrons subtracts, is unchecked, as are the density, the permittivity and the bonds.", "properties": {}}, "caveats": ["By our own rule, a cell is partly crystallised if its cations' strongest Bragg peak is over half a perfect crystal's. Glassy ones have 0.15 to 0.4 of it, and some lie between.", "The hybrid's gaps of these glasses can miss those of real films by about 2 eV either way. Silica's is 9.9 eV against a measured 8.9 (Afanas'ev and Stesmans, 2000)."], "quench_ps": 14.7, "partly_crystallised": false, "density_g_cm3": 8.456, "optical_permittivity_zz": 4.069, "gap_ev": {"r2scan": 2.99, "hse06": 3.926, "dielectric_dependent_pbe0": 4.619, "dielectric_dependent_pbe0_with_vibrations": 4.445}, "cations": {"Ga": {"anions_around": 4.0, "median_bond_angstrom": 1.897}, "Lu": {"anions_around": 6.242, "median_bond_angstrom": 2.257}}, "largest_force_left_ev_angstrom": 0.043, "structure_from_learned_potential": {"lattice_angstrom": [[11.506, 0.0, 0.0], [0.0, 11.506, 0.0], [0.0, 0.0, 11.506]], "sites_fractional": [["Ga", 0.4948, 0.4335, 0.0825], ["N", 0.6177, 0.7169, 0.0641], ["N", 0.2146, 0.4224, 0.2515], ["Lu", 0.0653, 0.9305, 0.4438], ["Lu", 0.9194, 0.0342, 0.2231], ["Lu", 0.3075, 0.0569, 0.5482], ["Lu", 0.2654, 0.5818, 0.1304], ["N", 0.9764, 0.296, 0.5573], ["O", 0.3719, 0.3404, 0.0386], ["O", 0.1308, 0.4679, 0.0069], ["Lu", 0.7621, 0.2181, 0.0971], ["N", 0.7775, 0.3942, 0.7318], ["Lu", 0.889, 0.7088, 0.5523], ["O", 0.3753, 0.0666, 0.1931], ["Lu", 0.5847, 0.0615, 0.6075], ["O", 0.7112, 0.6908, 0.4806], ["O", 0.0671, 0.6995, 0.8385], ["O", 0.1503, 0.2277, 0.0703], ["O", 0.0743, 0.7961, 0.5814], ["Lu", 0.36, 0.499, 0.3801], ["Lu", 0.5575, 0.0938, 0.3059], ["O", 0.9322, 0.2157, 0.2043], ["O", 0.4573, 0.4128, 0.5061], ["O", 0.878, 0.8885, 0.4993], ["O", 0.5538, 0.2342, 0.6936], ["O", 0.3494, 0.648, 0.9693], ["Lu", 0.8807, 0.2684, 0.3814], ["O", 0.9836, 0.5724, 0.6393], ["Ga", 0.4864, 0.7658, 0.9763], ["O", 0.6245, 0.8755, 0.6169], ["Lu", 0.3093, 0.3936, 0.6343], ["N", 0.3894, 0.8943, 0.008], ["O", 0.46, 0.6513, 0.4145], ["Lu", 0.9952, 0.5889, 0.9707], ["Lu", 0.5593, 0.6707, 0.2457], ["Lu", 0.4503, 0.5666, 0.8232], ["Lu", 0.2263, 0.336, 0.911], ["Ga", 0.4742, 0.0237, 0.0646], ["Ga", 0.7694, 0.5608, 0.7536], ["O", 0.0595, 0.9178, 0.2444], ["N", 0.7835, 0.1243, 0.6459], ["O", 0.8264, 0.5448, 0.9033], ["N", 0.5108, 0.7597, 0.8033], ["Ga", 0.8636, 0.5567, 0.295], ["O", 0.8134, 0.8793, 0.2236], ["O", 0.2452, 0.9532, 0.3914], ["Lu", 0.723, 0.5395, 0.0538], ["Ga", 0.8325, 0.0406, 0.5193], ["O", 0.4513, 0.1321, 0.9461], ["O", 0.8731, 0.0551, 0.038], ["O", 0.7044, 0.5477, 0.2646], ["Ga", 0.9174, 0.8004, 0.8404], ["Ga", 0.396, 0.8463, 0.7188], ["O", 0.6926, 0.0304, 0.4333], ["Lu", 0.729, 0.8815, 0.052], ["O", 0.3841, 0.3807, 0.8068], ["N", 0.2409, 0.8591, 0.7718], ["Ga", 0.05, 0.4339, 0.6013], ["N", 0.8034, 0.7257, 0.737], ["O", 0.8979, 0.5854, 0.1342], ["O", 0.2537, 0.2226, 0.5913], ["O", 0.141, 0.3842, 0.7373], ["Lu", 0.0333, 0.3605, 0.141], ["Lu", 0.9653, 0.7615, 0.1805], ["O", 0.6025, 0.5554, 0.6937], ["Lu", 0.0903, 0.1988, 0.6827], ["O", 0.6231, 0.0393, 0.122], ["Lu", 0.1581, 0.6554, 0.669], ["O", 0.9539, 0.2126, 0.8358], ["Lu", 0.5511, 0.696, 0.5738], ["Ga", 0.8395, 0.3309, 0.8715], ["N", 0.4494, 0.522, 0.2083], ["Lu", 0.3857, 0.8263, 0.3877], ["Lu", 0.6172, 0.3725, 0.3101], ["O", 0.714, 0.2145, 0.282], ["O", 0.5673, 0.4692, 0.9403], ["Lu", 0.607, 0.3858, 0.6104], ["O", 0.7172, 0.2185, 0.9102], ["Ga", 0.8302, 0.2825, 0.6253], ["Ga", 0.6648, 0.8176, 0.7646], ["O", 0.467, 0.0702, 0.4657], ["Ga", 0.1098, 0.4544, 0.3707], ["N", 0.977, 0.9513, 0.8087], ["Lu", 0.0534, 0.0947, 0.9633], ["O", 0.9247, 0.6929, 0.3555], ["O", 0.5519, 0.8556, 0.3131], ["O", 0.3079, 0.7498, 0.233], ["O", 0.9431, 0.0841, 0.4048], ["Lu", 0.8196, 0.0701, 0.8273], ["O", 0.8901, 0.7819, 0.0012], ["O", 0.1902, 0.1559, 0.8434], ["Lu", 0.7225, 0.8528, 0.3892], ["O", 0.6422, 0.3669, 0.1206], ["O", 0.3927, 0.8115, 0.5656], ["O", 0.1678, 0.9588, 0.0131], ["N", 0.1835, 0.4958, 0.5084], ["Lu", 0.3125, 0.2552, 0.1888], ["O", 0.4171, 0.0142, 0.7044], ["N", 0.9588, 0.4294, 0.3206], ["Ga", 0.0982, 0.9112, 0.7076], ["O", 0.3266, 0.5843, 0.6905], ["O", 0.8784, 0.3593, 0.0258], ["Lu", 0.536, 0.2762, 0.8711], ["O", 0.117, 0.698, 0.086], ["O", 0.4695, 0.2668, 0.289], ["O", 0.1169, 0.0297, 0.5959], ["Lu", 0.3209, 0.0282, 0.8667], ["O", 0.7272, 0.3427, 0.4784], ["Lu", 0.2468, 0.9242, 0.1818], ["Lu", 0.2109, 0.7865, 0.9429], ["O", 0.7046, 0.931, 0.871]]}, "structure_after_r2scan": {"lattice_angstrom": [[11.328, 0.003, 0.022], [0.003, 11.41, -0.146], [0.022, -0.146, 11.773]], "sites_fractional": [["Ga", 0.4983, 0.4298, 0.0773], ["N", 0.6149, 0.7225, 0.0565], ["N", 0.2081, 0.4275, 0.2552], ["Lu", 0.0627, 0.9229, 0.4439], ["Lu", 0.9256, 0.0388, 0.2258], ["Lu", 0.3047, 0.0585, 0.5446], ["Lu", 0.2663, 0.5806, 0.1288], ["N", 0.9757, 0.2907, 0.5608], ["O", 0.3756, 0.3319, 0.0374], ["O", 0.1396, 0.4706, 0.0124], ["Lu", 0.7644, 0.2175, 0.0979], ["N", 0.7717, 0.3875, 0.7345], ["Lu", 0.8849, 0.7085, 0.5642], ["O", 0.3734, 0.073, 0.1883], ["Lu", 0.5835, 0.0508, 0.6001], ["O", 0.7139, 0.6857, 0.4871], ["O", 0.0651, 0.6955, 0.8431], ["O", 0.1499, 0.23, 0.0715], ["O", 0.0727, 0.7925, 0.5835], ["Lu", 0.3606, 0.4996, 0.3812], ["Lu", 0.5623, 0.0897, 0.3031], ["O", 0.9341, 0.2218, 0.2141], ["O", 0.4623, 0.435, 0.5146], ["O", 0.8765, 0.886, 0.5054], ["O", 0.5479, 0.2304, 0.6797], ["O", 0.3507, 0.6485, 0.9718], ["Lu", 0.8738, 0.2752, 0.3893], ["O", 0.9802, 0.5697, 0.643], ["Ga", 0.4831, 0.773, 0.9714], ["O", 0.6172, 0.8674, 0.6237], ["Lu", 0.3165, 0.398, 0.6363], ["N", 0.3821, 0.9003, 0.0059], ["O", 0.4617, 0.6553, 0.4041], ["Lu", 0.9993, 0.5852, 0.9734], ["Lu", 0.5339, 0.6831, 0.2279], ["Lu", 0.4542, 0.5671, 0.8262], ["Lu", 0.2292, 0.3358, 0.9129], ["Ga", 0.4704, 0.0317, 0.0584], ["Ga", 0.7708, 0.5556, 0.7577], ["O", 0.0626, 0.916, 0.2485], ["N", 0.7776, 0.1145, 0.648], ["O", 0.8291, 0.5285, 0.906], ["N", 0.5055, 0.7611, 0.8059], ["Ga", 0.8561, 0.5645, 0.297], ["O", 0.8155, 0.8859, 0.2179], ["O", 0.2432, 0.9522, 0.391], ["Lu", 0.7206, 0.5522, 0.0563], ["Ga", 0.8323, 0.0404, 0.5178], ["O", 0.4593, 0.1292, 0.9332], ["O", 0.8743, 0.0579, 0.0401], ["O", 0.6974, 0.5708, 0.2558], ["Ga", 0.9188, 0.7975, 0.8462], ["Ga", 0.3938, 0.8402, 0.7129], ["O", 0.6942, 0.0241, 0.4319], ["Lu", 0.7284, 0.8864, 0.0518], ["O", 0.3841, 0.3808, 0.8086], ["N", 0.2382, 0.8543, 0.7725], ["Ga", 0.0503, 0.4318, 0.6028], ["N", 0.8034, 0.721, 0.7452], ["O", 0.9051, 0.5783, 0.1365], ["O", 0.2573, 0.2271, 0.5854], ["O", 0.1435, 0.3864, 0.738], ["Lu", 0.0317, 0.366, 0.1492], ["Lu", 0.9652, 0.7638, 0.1782], ["O", 0.6049, 0.5521, 0.6964], ["Lu", 0.0984, 0.2005, 0.6828], ["O", 0.6201, 0.0438, 0.1184], ["Lu", 0.1594, 0.6555, 0.674], ["O", 0.9456, 0.2171, 0.8163], ["Lu", 0.5472, 0.6789, 0.5676], ["Ga", 0.8345, 0.34, 0.8784], ["N", 0.4449, 0.5131, 0.2043], ["Lu", 0.3988, 0.8427, 0.3952], ["Lu", 0.6139, 0.3811, 0.3029], ["O", 0.7102, 0.2128, 0.278], ["O", 0.5712, 0.4671, 0.9399], ["Lu", 0.6183, 0.3812, 0.603], ["O", 0.717, 0.2198, 0.9125], ["Ga", 0.8494, 0.2641, 0.6582], ["Ga", 0.6608, 0.8126, 0.7664], ["O", 0.4639, 0.0376, 0.4556], ["Ga", 0.1055, 0.4641, 0.3762], ["N", 0.9765, 0.9499, 0.813], ["Lu", 0.0521, 0.0966, 0.9649], ["O", 0.9153, 0.708, 0.3511], ["O", 0.5632, 0.8599, 0.3068], ["O", 0.3322, 0.757, 0.2287], ["O", 0.9437, 0.0816, 0.4065], ["Lu", 0.815, 0.0663, 0.8265], ["O", 0.8881, 0.7744, 0.0031], ["O", 0.1897, 0.156, 0.8437], ["Lu", 0.7349, 0.8384, 0.3811], ["O", 0.6512, 0.3748, 0.1204], ["O", 0.3856, 0.7965, 0.5647], ["O", 0.1559, 0.9593, 0.021], ["N", 0.1847, 0.4959, 0.512], ["Lu", 0.3119, 0.2623, 0.1895], ["O", 0.4104, 0.0119, 0.6954], ["N", 0.9514, 0.4381, 0.33], ["Ga", 0.0958, 0.9099, 0.7076], ["O", 0.3292, 0.585, 0.6969], ["O", 0.894, 0.3446, 0.0239], ["Lu", 0.5399, 0.2745, 0.8568], ["O", 0.1222, 0.7034, 0.0891], ["O", 0.465, 0.2687, 0.3003], ["O", 0.118, 0.0262, 0.598], ["Lu", 0.3228, 0.027, 0.8588], ["O", 0.7179, 0.3631, 0.4561], ["Lu", 0.2497, 0.9232, 0.1823], ["Lu", 0.2103, 0.79, 0.9447], ["O", 0.7033, 0.9273, 0.8744]]}, "run_times": ["r²SCAN and HSE06 on the channel's crystal in our DFT code (8 atoms): 26 s on 16 vCPUs (Intel Xeon).", "melt, quench and vibrations of the glass with PET-MAD, 6 runs (111 atoms): 1,173 to 3,582 s each on 4 vCPUs (AMD EPYC, Intel Xeon).", "r²SCAN relaxation of the glass in our DFT code, 6 runs (111 atoms): 244 to 624 s each on 16 vCPUs (AMD EPYC, Intel Xeon).", "levels of the glass in our DFT code, once with HSE06 and twice with dielectric-dependent PBE0, 6 runs (111 atoms): 825 to 2,469 s each on 16 vCPUs (Intel Xeon).", "melt and quench of the insulator on the channel with PET-MAD, 10 runs (221 atoms): 645 to 1,424 s each on 16 vCPUs (AMD EPYC, Intel Xeon).", "r²SCAN relaxation of the stack in our DFT code, 10 runs (221 atoms): 198 to 545 s each on 16 vCPUs (AMD EPYC, Intel Xeon)."]}